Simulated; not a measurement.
{"series": "Permittivity and gap: rutile TiO₂ with 2 M for Ti and 1 O vacancy in 8 formula units, in the lowest arrangement found, as a (110) film clamped to the lattice of MoO₂", "what_changes": "M", "about": "These values are gathered from the members' own records, and the series may have further members that aren't given here. A pair of members is compared in the methods that have both. The methods disagree on it if two put it in opposite orders, each by more than any stated margin, and it's otherwise too close to tell if one is within that margin. Signs are counted likewise. A percentage is null where the mean size is within the margin. Agreement between methods doesn't show that they're right.", "quantities": [{"quantity": "1000 over the static permittivity normal to the film", "methods_and_checks": ["DFT in VASP at 0 K, in small ordered cells, from structures that the learned potential PET-MAD proposed. Each functional has its own relaxations. A ferroelectric cell's permittivity is that of one frozen domain. So a dopant or strain that makes it more polar can lower it here, and yet raise it at room temperature, by bringing the Curie point nearer. No such permittivity has a check against measurements. Of the checks against measurements that bear on such cells, r²SCAN+rVV10 passed 1 and missed 4, as the members' records say. It missed the check of changes with doping and alloying. A doped cell is one arrangement in one shape of cell, either of which can decide the sign of a change. Undoped rutile TiO₂ is much too soft here. Its permittivity in r²SCAN+rVV10 is about 270 along a and 440 along c, against a measured 90 and 167 at room temperature, and 115 and 251 at 4 K (Samara and Peercy). So it probably turns polar too readily with strain or dopants. In PBEsol even the stress-free crystal distorts, by its vibration at (½, ½, ¼), which the real one doesn't."], "members": [{"member": "Al", "note": "As the cell repeats, its added Al atoms form endless sheets of sites under 4.7 Å apart. By formal charges, its ions' shifts give a polarisation in µC/cm² of 11.5 in r²SCAN+rVV10, 11.6 in PBEsol and 9.8 in the LDA. Since the film keeps the shear of its dopants' order, lengths in its plane differ by up to 1.5% in r²SCAN+rVV10 from those of an unsheared film on that electrode, whose permittivity could differ by tens of percent. Its own record lists a doubt.", "r²SCAN+rVV10": 16.1, "PBEsol": 15.5, "LDA": 17.1}, {"member": "Ga", "note": "As the cell repeats, its added Ga atoms form endless rows of sites under 4.7 Å apart. By formal charges, its ions' shifts give a polarisation in µC/cm² of 6.8 in r²SCAN+rVV10, 7.1 in PBEsol and 7 in the LDA. Since the film keeps the shear of its dopants' order, lengths in its plane differ by up to 1.6% in r²SCAN+rVV10 from those of an unsheared film on that electrode, whose permittivity could differ by tens of percent. Its own record lists a doubt.", "r²SCAN+rVV10": 26.4, "PBEsol": 27.5, "LDA": 28.4}, {"member": "Sc", "note": "As the cell repeats, its added Sc atoms form endless sheets of sites under 4.7 Å apart. By formal charges, its ions' shifts give a polarisation in µC/cm² of 4 in r²SCAN+rVV10, 4.4 in PBEsol and 3.5 in the LDA. Since the film keeps the shear of its dopants' order, lengths in its plane differ by up to 3.1% in r²SCAN+rVV10 from those of an unsheared film on that electrode, whose permittivity could differ by tens of percent. Its own record lists a doubt.", "r²SCAN+rVV10": 96.1, "PBEsol": 98.8, "LDA": 93.8}, {"member": "Y", "note": "As the cell repeats, its added Y atoms form endless sheets of sites under 4.7 Å apart. Since the film keeps the shear of its dopants' order, lengths in its plane differ by up to 5.3% in r²SCAN+rVV10 from those of an unsheared film on that electrode, whose permittivity could differ by tens of percent. The rutile cell ends in another form in r²SCAN+rVV10 than in PBEsol and the LDA, so their values are for different structures, in which some distances differ by about 0.9 Å or more, even at one volume. Its own record lists a doubt.", "r²SCAN+rVV10": 78.9, "PBEsol": 97.2, "LDA": 99.0}], "agreement": {"margin": 0.8, "all methods": {"on_each_member's_sign": {"agree": 4, "disagree": 0}, "on_each_pair's_order": {"agree": 5, "disagree": 1}}, "PBEsol against r²SCAN+rVV10": {"on_each_member's_sign": {"agree": 4, "disagree": 0}, "on_each_pair's_order": {"agree": 6, "disagree": 0}, "mean_difference": 5.38, "mean_absolute_difference_as_percent_of_the_mean_size": 10.4, "mean_absolute_difference_in_changes_between_members_as_percent_of_their_mean_size": 19.9}, "LDA against r²SCAN+rVV10": {"on_each_member's_sign": {"agree": 4, "disagree": 0}, "on_each_pair's_order": {"agree": 5, "disagree": 1}, "mean_difference": 5.2, "mean_absolute_difference_as_percent_of_the_mean_size": 11.7, "mean_absolute_difference_in_changes_between_members_as_percent_of_their_mean_size": 23.3}}}, {"quantity": "1000 over the mean static permittivity", "methods_and_checks": ["DFT in VASP at 0 K, in small ordered cells, from structures that the learned potential PET-MAD proposed. Each functional has its own relaxations. A ferroelectric cell's permittivity is that of one frozen domain. So a dopant or strain that makes it more polar can lower it here, and yet raise it at room temperature, by bringing the Curie point nearer. No such permittivity has a check against measurements. Of the checks against measurements that bear on such cells, r²SCAN+rVV10 passed 1 and missed 4, as the members' records say. It missed the check of changes with doping and alloying. A doped cell is one arrangement in one shape of cell, either of which can decide the sign of a change. Undoped rutile TiO₂ is much too soft here. Its permittivity in r²SCAN+rVV10 is about 270 along a and 440 along c, against a measured 90 and 167 at room temperature, and 115 and 251 at 4 K (Samara and Peercy). So it probably turns polar too readily with strain or dopants. In PBEsol even the stress-free crystal distorts, by its vibration at (½, ½, ¼), which the real one doesn't."], "members": [{"member": "Al", "note": "As the cell repeats, its added Al atoms form endless sheets of sites under 4.7 Å apart. By formal charges, its ions' shifts give a polarisation in µC/cm² of 11.5 in r²SCAN+rVV10, 11.6 in PBEsol and 9.8 in the LDA. Since the film keeps the shear of its dopants' order, lengths in its plane differ by up to 1.5% in r²SCAN+rVV10 from those of an unsheared film on that electrode, whose permittivity could differ by tens of percent. Its own record lists a doubt.", "r²SCAN+rVV10": 21.5, "PBEsol": 19.5, "LDA": 20.4}, {"member": "Ga", "note": "As the cell repeats, its added Ga atoms form endless rows of sites under 4.7 Å apart. By formal charges, its ions' shifts give a polarisation in µC/cm² of 6.8 in r²SCAN+rVV10, 7.1 in PBEsol and 7 in the LDA. Since the film keeps the shear of its dopants' order, lengths in its plane differ by up to 1.6% in r²SCAN+rVV10 from those of an unsheared film on that electrode, whose permittivity could differ by tens of percent. Its own record lists a doubt.", "r²SCAN+rVV10": 14.1, "PBEsol": 21.5, "LDA": 20.6}, {"member": "Sc", "note": "As the cell repeats, its added Sc atoms form endless sheets of sites under 4.7 Å apart. By formal charges, its ions' shifts give a polarisation in µC/cm² of 4 in r²SCAN+rVV10, 4.4 in PBEsol and 3.5 in the LDA. Since the film keeps the shear of its dopants' order, lengths in its plane differ by up to 3.1% in r²SCAN+rVV10 from those of an unsheared film on that electrode, whose permittivity could differ by tens of percent. Its own record lists a doubt.", "r²SCAN+rVV10": 35.3, "PBEsol": 36.6, "LDA": 34.6}, {"member": "Y", "note": "As the cell repeats, its added Y atoms form endless sheets of sites under 4.7 Å apart. Since the film keeps the shear of its dopants' order, lengths in its plane differ by up to 5.3% in r²SCAN+rVV10 from those of an unsheared film on that electrode, whose permittivity could differ by tens of percent. The rutile cell ends in another form in r²SCAN+rVV10 than in PBEsol and the LDA, so their values are for different structures, in which some distances differ by about 0.9 Å or more, even at one volume. Its own record lists a doubt.", "r²SCAN+rVV10": 45.5, "PBEsol": 26.8, "LDA": 27.8}], "agreement": {"margin": 0.5, "all methods": {"on_each_member's_sign": {"agree": 4, "disagree": 0}, "on_each_pair's_order": {"agree": 4, "disagree": 2}}, "PBEsol against r²SCAN+rVV10": {"on_each_member's_sign": {"agree": 4, "disagree": 0}, "on_each_pair's_order": {"agree": 4, "disagree": 2}, "mean_difference": -3.0, "mean_absolute_difference_as_percent_of_the_mean_size": 25.3, "mean_absolute_difference_in_changes_between_members_as_percent_of_their_mean_size": 75.6}, "LDA against r²SCAN+rVV10": {"on_each_member's_sign": {"agree": 4, "disagree": 0}, "on_each_pair's_order": {"agree": 4, "disagree": 1, "too_close_to_tell": 1}, "mean_difference": -3.25, "mean_absolute_difference_as_percent_of_the_mean_size": 22.3, "mean_absolute_difference_in_changes_between_members_as_percent_of_their_mean_size": 67.6}}}, {"quantity": "the permittivity between fields of ±1 MV/cm normal to the film", "methods_and_checks": ["DFT in VASP at 0 K, in small ordered cells, from structures that the learned potential PET-MAD proposed. Each functional has its own relaxations. Of the checks against measurements that bear on such cells, r²SCAN+rVV10 passed none and missed 1, as the members' records say. A doped cell is one arrangement in one shape of cell, either of which can decide the sign of a change."], "members": [{"member": "Al", "note": "As the cell repeats, its added Al atoms form endless sheets of sites under 4.7 Å apart. Since the film keeps the shear of its dopants' order, lengths in its plane differ by up to 1.5% in r²SCAN+rVV10 from those of an unsheared film on that electrode, whose permittivity could differ by tens of percent. Its own record lists a doubt.", "r²SCAN+rVV10": 65.4, "PBEsol": 100.0, "LDA": 59.9}, {"member": "Ga", "note": "As the cell repeats, its added Ga atoms form endless rows of sites under 4.7 Å apart. Since the film keeps the shear of its dopants' order, lengths in its plane differ by up to 1.6% in r²SCAN+rVV10 from those of an unsheared film on that electrode, whose permittivity could differ by tens of percent. Its own record lists a doubt.", "r²SCAN+rVV10": 37.4, "PBEsol": 36.7, "LDA": 35.2}, {"member": "Sc", "note": "As the cell repeats, its added Sc atoms form endless sheets of sites under 4.7 Å apart. Since the film keeps the shear of its dopants' order, lengths in its plane differ by up to 3.1% in r²SCAN+rVV10 from those of an unsheared film on that electrode, whose permittivity could differ by tens of percent. Its own record lists a doubt.", "r²SCAN+rVV10": 10.4, "PBEsol": 10.1, "LDA": 10.6}, {"member": "Y", "note": "As the cell repeats, its added Y atoms form endless sheets of sites under 4.7 Å apart. Since the film keeps the shear of its dopants' order, lengths in its plane differ by up to 5.3% in r²SCAN+rVV10 from those of an unsheared film on that electrode, whose permittivity could differ by tens of percent. The rutile cell ends in another form in r²SCAN+rVV10 than in PBEsol and the LDA, so their values are for different structures, in which some distances differ by about 0.9 Å or more, even at one volume. Its own record lists a doubt.", "r²SCAN+rVV10": 12.7, "PBEsol": 10.3, "LDA": 10.1}], "agreement": {"margin": 1.8, "all methods": {"on_each_member's_sign": {"agree": 4, "disagree": 0}, "on_each_pair's_order": {"agree": 5, "disagree": 0, "too_close_to_tell": 1}}, "PBEsol against r²SCAN+rVV10": {"on_each_member's_sign": {"agree": 4, "disagree": 0}, "on_each_pair's_order": {"agree": 5, "disagree": 0, "too_close_to_tell": 1}, "mean_difference": 7.8, "mean_absolute_difference_as_percent_of_the_mean_size": 30.2, "mean_absolute_difference_in_changes_between_members_as_percent_of_their_mean_size": 58.7}, "LDA against r²SCAN+rVV10": {"on_each_member's_sign": {"agree": 4, "disagree": 0}, "on_each_pair's_order": {"agree": 5, "disagree": 0, "too_close_to_tell": 1}, "mean_difference": -2.53, "mean_absolute_difference_as_percent_of_the_mean_size": 8.3, "mean_absolute_difference_in_changes_between_members_as_percent_of_their_mean_size": 9.2}}}, {"quantity": "the gap, in eV", "methods_and_checks": ["DFT in VASP at 0 K, in small ordered cells, from structures that the learned potential PET-MAD proposed. Each functional has its own relaxations, but for the hybrids and any G₀W₀, which are on the r²SCAN+rVV10 structures. Of the checks against measurements that bear on such cells, HSE06 passed 1 and missed none, as the members' records say. A doped cell is one arrangement in one shape of cell, either of which can decide the sign of a change."], "members": [{"member": "Al", "note": "As the cell repeats, its added Al atoms form endless sheets of sites under 4.7 Å apart. Since the film keeps the shear of its dopants' order, lengths in its plane differ by up to 1.5% in r²SCAN+rVV10 from those of an unsheared film on that electrode, whose permittivity could differ by tens of percent. Its own record lists a doubt.", "r²SCAN+rVV10": 2.9, "PBEsol": 2.44, "LDA": 2.39, "HSE06": 4.11, "dielectric-dependent hybrid": 4.17}, {"member": "Ga", "note": "As the cell repeats, its added Ga atoms form endless rows of sites under 4.7 Å apart. Since the film keeps the shear of its dopants' order, lengths in its plane differ by up to 1.6% in r²SCAN+rVV10 from those of an unsheared film on that electrode, whose permittivity could differ by tens of percent. Its own record lists a doubt.", "r²SCAN+rVV10": 2.69, "PBEsol": 2.33, "LDA": 2.25, "HSE06": 3.9, "dielectric-dependent hybrid": 3.9}, {"member": "Sc", "note": "As the cell repeats, its added Sc atoms form endless sheets of sites under 4.7 Å apart. Since the film keeps the shear of its dopants' order, lengths in its plane differ by up to 3.1% in r²SCAN+rVV10 from those of an unsheared film on that electrode, whose permittivity could differ by tens of percent. Its own record lists a doubt.", "r²SCAN+rVV10": 2.98, "PBEsol": 2.63, "LDA": 2.54, "HSE06": 4.2, "dielectric-dependent hybrid": 4.32}, {"member": "Y", "note": "As the cell repeats, its added Y atoms form endless sheets of sites under 4.7 Å apart. Since the film keeps the shear of its dopants' order, lengths in its plane differ by up to 5.3% in r²SCAN+rVV10 from those of an unsheared film on that electrode, whose permittivity could differ by tens of percent. The rutile cell ends in another form in r²SCAN+rVV10 than in PBEsol and the LDA, so their values are for different structures, in which some distances differ by about 0.9 Å or more, even at one volume. Its own record lists a doubt.", "r²SCAN+rVV10": 3.01, "PBEsol": 2.55, "LDA": 2.49, "HSE06": 4.22, "dielectric-dependent hybrid": 4.43}], "agreement": {"margin": 0.02, "all methods": {"on_each_member's_sign": {"agree": 4, "disagree": 0}, "on_each_pair's_order": {"agree": 5, "disagree": 1}}, "PBEsol against r²SCAN+rVV10": {"on_each_member's_sign": {"agree": 4, "disagree": 0}, "on_each_pair's_order": {"agree": 5, "disagree": 1}, "mean_difference": -0.407, "mean_absolute_difference_as_percent_of_the_mean_size": 14.1, "mean_absolute_difference_in_changes_between_members_as_percent_of_their_mean_size": 41.3}, "LDA against r²SCAN+rVV10": {"on_each_member's_sign": {"agree": 4, "disagree": 0}, "on_each_pair's_order": {"agree": 5, "disagree": 1}, "mean_difference": -0.477, "mean_absolute_difference_as_percent_of_the_mean_size": 16.5, "mean_absolute_difference_in_changes_between_members_as_percent_of_their_mean_size": 29.8}, "HSE06 against r²SCAN+rVV10": {"on_each_member's_sign": {"agree": 4, "disagree": 0}, "on_each_pair's_order": {"agree": 5, "disagree": 0, "too_close_to_tell": 1}, "mean_difference": 1.21, "mean_absolute_difference_as_percent_of_the_mean_size": 41.9, "mean_absolute_difference_in_changes_between_members_as_percent_of_their_mean_size": 2.9}, "dielectric-dependent hybrid against r²SCAN+rVV10": {"on_each_member's_sign": {"agree": 4, "disagree": 0}, "on_each_pair's_order": {"agree": 6, "disagree": 0}, "mean_difference": 1.31, "mean_absolute_difference_as_percent_of_the_mean_size": 45.3, "mean_absolute_difference_in_changes_between_members_as_percent_of_their_mean_size": 67.3}}}]}